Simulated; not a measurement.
{"formula": "La2Ir2Al", "space_group": "C2/c", "property": "relaxed structure and formation energy", "method": {"name": "r²SCAN", "program": "our DFT code", "known_error": "On alloys and other crystals with few anions or none in our tests, it missed measured formation enthalpies by 0.05 eV per atom and volumes by 1.5% on average. Its competing phases and elements may have used any of our builds. Put on one zero, their energies agreed within 0.13 meV per atom in nine of ten, but about one magnetic run in fifty ended in another state."}, "notes": ["A learned potential took the relaxation's first steps, and DFT finished it. No distortion of lower symmetry was looked for, except any that an order of spins or orbitals brings, so the crystal may be unstable against one.", "The values with spin–orbit coupling rest on a further run, with no atom moved. All the others leave it out. In our tests on six compounds, our DFT code and VASP differed by 0.01 eV per atom on average in the coupling's effect on the formation energy.", "The hull is built from a list of measured and predicted phases of these elements, in the same method. Most of those were relaxed by a learned potential and then loosely by DFT, which in a few left the potential's cell as it was.", "In our tests the cohesive energies of 22 transition metals missed by 0.4 eV per atom on average, and a compound carries its elements' errors in proportion.", "The states at the Fermi level are averaged over about 0.1 eV.", "The formation energy is relative to double hcp La, fcc Ir and fcc Al.", "Our list of phases has no other structure of this formula, so none was compared."], "values": {"formation_energy_eV_per_atom": -0.878, "energy_above_hull_meV_per_atom": 0, "cohesive_energy_eV_per_atom": 6.02, "band_gap_eV": 0.0, "states_at_fermi_level_per_eV_per_atom": 0.42, "unenhanced_sommerfeld_coefficient_mJ_per_K2_per_mol_of_atoms": 1.0, "density_g_per_cm3": 10.23, "volume_Å3_per_atom": 22.37, "magnetic_order": "none", "formation_energy_with_spin_orbit_eV_per_atom": -0.865, "band_gap_with_spin_orbit_eV": 0.0, "states_at_fermi_level_with_spin_orbit_per_eV_per_atom": 0.37, "dimensions_of_bonding": 3, "is_polar": false, "nearest_neighbours_Å": {"Ir–Al": 2.58, "La–Ir": 3.03}, "neighbours": {"La": "6 Ir at 3.03 to 3.22 Å, 4 Al at 3.28 to 3.59 Å and 5 La (1 at 3.66, 3 at 3.71 and 1 at 3.73 Å)", "Ir": "2 Al at 2.58 Å, 2 Ir at 2.77 and 3.09 Å and 6 La at 3.03 to 3.22 Å", "Al": "4 Ir at 2.58 Å and 8 La at 3.28 to 3.59 Å"}, "lowest_mixture_of_other_formulas": [{"formula": "LaIr2Al2", "space_group": "P4/nmm", "share_of_atoms": 0.5, "formation_energy_eV_per_atom": -0.966, "structure_is_from": "OQMD"}, {"formula": "La5Ir3", "space_group": "P4/ncc", "share_of_atoms": 0.267, "formation_energy_eV_per_atom": -0.729, "structure_is_from": "the Materials Project"}, {"formula": "La4Ir3", "space_group": "I-43d", "share_of_atoms": 0.233, "formation_energy_eV_per_atom": -0.76, "structure_is_by_analogy": true}], "energy_above_that_mixture_meV_per_atom": -23}, "structure": {"cell": {"a": 10.195, "b": 5.772, "c": 7.816, "beta": 103.38}, "sites": [["La", "8f", 0.1472, 0.1454, 0.1475], ["Ir", "8f", 0.1321, 0.3646, 0.5065], ["Al", "4e", 0, 0.613, 0.25]], "relaxed_in": "r²SCAN", "before_relaxation": {"source": "a calculated one from the Alexandria database", "space_group": "C2/c", "cell": {"a": 10.227, "b": 5.764, "c": 7.859, "beta": 103.56}, "sites": [["La", "8f", 0.1468, 0.1437, 0.1472], ["Ir", "8f", 0.1323, 0.3643, 0.507], ["Al", "4e", 0, 0.6155, 0.25]]}}, "notes_on_the_results": {"notes": ["The relaxed crystal is itself among the listed phases, one from Alexandria.", "No lower state came from starting with parallel spins."]}, "run_times": {"relaxation_and_ground_state": ["The learned potential PET-MAD, first guess at the structure, which DFT may not use (10 atoms): 15 s on 4 vCPUs (AMD EPYC).", "Our DFT code, r²SCAN single point, 2 runs (10 atoms): 12 s (144 k-points, light settings) and 16 s (48 k-points, spin-polarised) on 4 vCPUs (AMD EPYC).", "Our DFT code, r²SCAN single point, 3 runs (10 atoms): from 10 s (144 k-points, spin-polarised, light settings) to 14 s (400 k-points) on 16 vCPUs (AMD EPYC), summing to 35 s.", "Our DFT code, r²SCAN relaxation (10 atoms, 192 k-points, 8 steps): 20 s on 16 vCPUs (AMD EPYC).", "Our DFT code, r²SCAN single point with band energies (10 atoms, 200 k-points, bands at 297 k-points): 17 s on 16 vCPUs (AMD EPYC).", "Our DFT code, r²SCAN single point with density of states (10 atoms, 90 k-points, 720-point k-mesh for the density of states): 13 s on 16 vCPUs (AMD EPYC).", "Our DFT code, r²SCAN+SOC single point with density of states (10 atoms, 90 k-points, 720-point k-mesh for the density of states): 53 s on 16 vCPUs (AMD EPYC).", "Together these used 40 vCPU-minutes."]}}